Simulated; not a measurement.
{"series": "Wet etching by H₂O₂, keeping its O–O bond, with 3 further water molecules: [M(OH)₃–OSi(OH)₃]⁻", "what_changes": "the element M", "about": "These values are gathered from the members' own records, and the series may have further members that aren't given here. A pair of members is compared in the methods that have both. The methods disagree on it if two put it in opposite orders, each by more than any stated margin, and it's otherwise too close to tell if one is within that margin. Signs are counted likewise. A percentage is null where the mean size is within the margin. Agreement between methods doesn't show that they're right.", "quantities": [{"quantity": "the free-energy barrier at 25 °C, in kJ/mol, as the largest rise from the separate reactants, their complex or an intermediate", "methods_and_checks": ["Each cluster is a free molecule, whose name gives the bond that breaks after a dash, or as atoms 1 and 2 of its SMILES, and one step's rate isn't a film's etch rate. The functionals' values are def2-TZVPD single points by PySCF 2.15.1, in SMD water unless another continuum is named, on B3LYP-D4's structures, which a learned potential proposed, and with B3LYP-D4's vibrations. Any CCSD(T) is Psi4 1.11's DLPNO, with MP2's correction to the basis limit and ωB97M-V's solvation. The separate reactants are the cluster alone, and the etchant with its waters, each at 1 mol/L but for water, which is pure. Every method's barrier is along the path whose top is the lowest found by ωB97M-V, though it may start from a minimum beside that path, and every method's highest free energy is on that same path, which needn't be the lowest by the other methods. These calculations missed their check against measurements. ωB97M-V's barriers are 13 kJ/mol (17%) off on average for molecules in water, and order 49 of 53 clearly different pairs rightly, but its differences are about as far off as the measured ones are large. Against films' etch rates it's 27 kJ/mol (30%) off for Si, Ge and their compounds, and 44 (54%) too low for metals' oxides. It orders only 24 of 35 clear pairs of films rightly, and wrongly makes nitride faster than silica in dilute HF, and Ge slower than Si in H₂O₂.", "A metal starts with at most four neighbours here, fewer than it has in many solids, and so may react far more easily than its film. Its levels include its uptake of water, which is taken to be fast, so they aren't like for like with a nonmetal's. It can take up only the case's own few waters, which it shares with any second metal, so it may still have too few."], "members": [{"member": "[Al(OH)₃–OSi(OH)₃]⁻", "note": "Binding first.", "ωB97M-V": 72.5, "PBE0-D3(BJ)": 71.7, "r²SCAN-D4": 57.9, "LC-ωPBE-D3(BJ)": 71.2, "ωB97M-V in C-PCM": 73.8}, {"member": "[Ga(OH)₃–OSi(OH)₃]⁻", "note": "Binding first.", "ωB97M-V": 66.9, "PBE0-D3(BJ)": 63.9, "r²SCAN-D4": 49.4, "LC-ωPBE-D3(BJ)": 67.9, "ωB97M-V in C-PCM": 69.1}, {"member": "[In(OH)₃–OSi(OH)₃]⁻", "note": "Binding first.", "ωB97M-V": 39.3, "PBE0-D3(BJ)": 31.2, "LC-ωPBE-D3(BJ)": 36.1, "ωB97M-V in C-PCM": 44.7}]}, {"quantity": "the path's highest free energy above the separate reactants at 25 °C, in kJ/mol", "methods_and_checks": ["Each cluster is a free molecule, whose name gives the bond that breaks after a dash, or as atoms 1 and 2 of its SMILES, and one step's rate isn't a film's etch rate. The functionals' values are def2-TZVPD single points by PySCF 2.15.1, in SMD water unless another continuum is named, on B3LYP-D4's structures, which a learned potential proposed, and with B3LYP-D4's vibrations. Any CCSD(T) is Psi4 1.11's DLPNO, with MP2's correction to the basis limit and ωB97M-V's solvation. The separate reactants are the cluster alone, and the etchant with its waters, each at 1 mol/L but for water, which is pure. Every method's barrier is along the path whose top is the lowest found by ωB97M-V, though it may start from a minimum beside that path, and every method's highest free energy is on that same path, which needn't be the lowest by the other methods. These calculations missed their check against measurements. ωB97M-V's barriers are 13 kJ/mol (17%) off on average for molecules in water, and order 49 of 53 clearly different pairs rightly, but its differences are about as far off as the measured ones are large. Against films' etch rates it's 27 kJ/mol (30%) off for Si, Ge and their compounds, and 44 (54%) too low for metals' oxides. It orders only 24 of 35 clear pairs of films rightly, and wrongly makes nitride faster than silica in dilute HF, and Ge slower than Si in H₂O₂.", "A metal starts with at most four neighbours here, fewer than it has in many solids, and so may react far more easily than its film. Its levels include its uptake of water, which is taken to be fast, so they aren't like for like with a nonmetal's. It can take up only the case's own few waters, which it shares with any second metal, so it may still have too few."], "members": [{"member": "[Al(OH)₃–OSi(OH)₃]⁻", "ωB97M-V": 72.2, "PBE0-D3(BJ)": 61.5, "r²SCAN-D4": 43.5, "LC-ωPBE-D3(BJ)": 70.9, "ωB97M-V in C-PCM": 61.9}, {"member": "[Ga(OH)₃–OSi(OH)₃]⁻", "ωB97M-V": 66.8, "PBE0-D3(BJ)": 57.6, "r²SCAN-D4": 37.0, "LC-ωPBE-D3(BJ)": 67.9, "ωB97M-V in C-PCM": 58.8}, {"member": "[In(OH)₃–OSi(OH)₃]⁻", "ωB97M-V": 28.3, "PBE0-D3(BJ)": 24.0, "LC-ωPBE-D3(BJ)": 32.2, "ωB97M-V in C-PCM": 22.9}]}, {"quantity": "the free energy of the whole reaction with the neutral reagent, between separate molecules with no explicit water at 25 °C, in kJ/mol", "methods_and_checks": ["Each cluster is a free molecule, whose name gives the bond that breaks after a dash, or as atoms 1 and 2 of its SMILES, and one step's rate isn't a film's etch rate. The functionals' values are def2-TZVPD single points by PySCF 2.15.1, in SMD water unless another continuum is named, on B3LYP-D4's structures, which a learned potential proposed, and with B3LYP-D4's vibrations. Any CCSD(T) is Psi4 1.11's DLPNO, with MP2's correction to the basis limit and ωB97M-V's solvation. The separate reactants are the cluster alone, and the etchant with its waters, each at 1 mol/L but for water, which is pure.", "Against eight measured equilibria, ωB97M-V's net reactions are 28 kJ/mol (109%) too favourable for the four in which HF replaces a borate's OH, and 6 (47%) off on average for the rest."], "members": [{"member": "[Al(OH)₃–OSi(OH)₃]⁻", "ωB97M-V": 28.8, "PBE0-D3(BJ)": 31.7, "r²SCAN-D4": 28.8, "LC-ωPBE-D3(BJ)": 31.6, "CCSD(T)": 28.8, "ωB97M-V in C-PCM": 34.4}, {"member": "[Ga(OH)₃–OSi(OH)₃]⁻", "ωB97M-V": 21.3, "PBE0-D3(BJ)": 24.1, "r²SCAN-D4": 21.1, "LC-ωPBE-D3(BJ)": 23.6, "CCSD(T)": 20.1, "ωB97M-V in C-PCM": 25.8}, {"member": "[In(OH)₃–OSi(OH)₃]⁻", "ωB97M-V": 23.0, "PBE0-D3(BJ)": 25.5, "r²SCAN-D4": 22.3, "LC-ωPBE-D3(BJ)": 25.5, "CCSD(T)": 23.8, "ωB97M-V in C-PCM": 26.7}], "agreement": {"margin": 4.0, "all methods": {"on_each_member's_sign": {"agree": 3, "disagree": 0}, "on_each_pair's_order": {"agree": 2, "disagree": 0, "too_close_to_tell": 1}}, "PBE0-D3(BJ) against ωB97M-V": {"on_each_member's_sign": {"agree": 3, "disagree": 0}, "on_each_pair's_order": {"agree": 2, "disagree": 0, "too_close_to_tell": 1}, "mean_difference": 2.73, "mean_absolute_difference_as_percent_of_the_mean_size": 11.2, "mean_absolute_difference_in_changes_between_members_as_percent_of_their_mean_size": 5.3}, "r²SCAN-D4 against ωB97M-V": {"on_each_member's_sign": {"agree": 3, "disagree": 0}, "on_each_pair's_order": {"agree": 2, "disagree": 0, "too_close_to_tell": 1}, "mean_difference": -0.3, "mean_absolute_difference_as_percent_of_the_mean_size": 1.2, "mean_absolute_difference_in_changes_between_members_as_percent_of_their_mean_size": 9.3}, "LC-ωPBE-D3(BJ) against ωB97M-V": {"on_each_member's_sign": {"agree": 3, "disagree": 0}, "on_each_pair's_order": {"agree": 2, "disagree": 0, "too_close_to_tell": 1}, "mean_difference": 2.53, "mean_absolute_difference_as_percent_of_the_mean_size": 10.4, "mean_absolute_difference_in_changes_between_members_as_percent_of_their_mean_size": 6.7}, "CCSD(T) against ωB97M-V": {"on_each_member's_sign": {"agree": 3, "disagree": 0}, "on_each_pair's_order": {"agree": 2, "disagree": 0, "too_close_to_tell": 1}, "mean_difference": -0.133, "mean_absolute_difference_as_percent_of_the_mean_size": 2.7, "mean_absolute_difference_in_changes_between_members_as_percent_of_their_mean_size": 26.7}, "ωB97M-V in C-PCM against ωB97M-V": {"on_each_member's_sign": {"agree": 3, "disagree": 0}, "on_each_pair's_order": {"agree": 2, "disagree": 0, "too_close_to_tell": 1}, "mean_difference": 4.6, "mean_absolute_difference_as_percent_of_the_mean_size": 18.9, "mean_absolute_difference_in_changes_between_members_as_percent_of_their_mean_size": 25.3}}}]}